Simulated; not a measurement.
{"property": "XPS core-level shifts at a defect", "host": "cuprite Cu₂O", "formula": "Cu2O", "space_group": "Pn-3m", "defect": "an interstitial H", "symbol": "H_i(+1)", "charge": 1, "series": ["Core-level shifts of the host's atoms around an interstitial guest in cuprite Cu₂O"], "method": "Every value is calculated by DFT, and not measured, in the plane-wave PAW program VASP 6.6.1. The cell has 120 sites, on a lattice from r²SCAN in our DFT code, with one mean-value k-point, a cutoff of 410 eV, a finer grid for the density than usual and the PAW files Cu, H and O. The start is the lowest state of this charge in an earlier search of many sites, shapes and spins, in r²SCAN and HSE06. Its relaxation is in the meta-GGA r²SCAN, as a closed shell. That state's bonds, charges and core levels are used to choose at most three atoms, within 5.5 Å of the defect. On that structure, r²SCAN, the screened hybrid HSE06 and the GGA PBEsol give each one's binding energy as the difference of two total energies (ΔSCF), without and with a whole core hole. Its electron leaves the cell, the valence electrons relax, and the atoms and the other core electrons are held. The hole has no spin, and there is no spin–orbit coupling. Such an energy holds a constant of the PAW file, so only its shift is given, from a reference in the same supercell. Our own code aligns each cell with the perfect one by its far atoms' core levels, and takes out the potential of a charged defect's images, as Kumagai and Oba's point charges (Phys. Rev. B 89, 195205) in the crystal's calculated static permittivity. Bader charges are from critic2, with the smooth valence density summed in the whole density's basins, so they can differ from all-electron ones. The warm-ups start from neutral atoms' density, which in a charged cell draws a harmless warning from VASP's mixer (BRMIX).", "definitions": "A positive shift is to a higher binding energy. It's that between two peaks of one sample, with one Fermi level, in the limit of few defects. A defect that moves the Fermi level also moves all the peaks together, which isn't counted. A charged defect's own potential is counted, with no screening by free carriers or by a nearby defect of the other sign. The initial-state part is from the Kohn–Sham core level in the ground state, and the screening part is the rest, which is negative where the electrons screen the hole better than at the reference. The final state is the one that an SCF with a closed shell reached, and there are no satellites, widths or intensities. Few atoms lie beside a dilute defect, so a shift doesn't show that its peak could be seen. A small v is a vacancy.", "lab_check": "This method missed its lab check, whose mark was a mean miss of 25%. On 36 shifts of a host's atom with one or two known bonds changed, r²SCAN's mean miss was 0.63 eV, or 56% of the measured shifts' mean size (59% in HSE06 and 52% in PBEsol). Of the 34 that were measured at 0.3 eV or more, it gave 33 the right sign and 1 almost no shift, but it gave the smaller shift of Si–H in silicon the wrong sign. All are lines of O, C, Si, Ge or As, so no metal's line was checked, and none was measured at a lone defect in a bulk crystal. They are of the same bond at a surface, at an interface or in a film, where its strain, screening and charge differ. Our shift was too large in 13 of the 14 where our defect was charged (mostly O–H), and too small in 15 of the 22 where it was neutral. On 6 shifts between two forms of a guest, mostly in heavily doped or implanted samples, r²SCAN's mean miss was 2.55 eV (89%), with every sign right. Most of that miss is from two shifts in SiO₂ between forms of opposite charge, which it made about 2.5 times too large.", "known_error": "In our tests in r²SCAN, a cell about twice as large moved 35 shifts at 16 charged defects by a mean 0.02 eV (1.5% of their mean size) and at most 0.08, and 12 shifts at 6 neutral ones by a mean 0.04 eV (6%) and at most 0.15, at a deep defect in silicon. A cutoff of 600 eV with harder PAW files for the light elements moved 20 shifts by a mean 0.01 eV (0.7%). Like atoms' core levels in the perfect cells differ by up to 0.04 eV, and mostly by under 0.01, so a shift of under 0.1 eV means little. Searching 61 defects again, with three times the random moves, found a lower state at 7 of their 183 stable charges (4%).", "notes": ["H has no core level.", "In the lab check, r²SCAN gave this defect's O with 1 H at 0.99 Å and 3 Cu at 1.89 to 1.90 Å a 1s shift of +1.96 eV from the host's mean line."], "lines": [{"line": "Cu 2p", "atom": "Cu1", "which": "part of the defect itself, on no site of Cu's own or sharing one", "neighbours_in_r²SCAN": "2 O at 1.88 to 1.93 Å and 5 Cu at 2.40 to 2.50 Å", "Bader_charge_in_r²SCAN_e": 0.45, "against": "the line of Cu in the perfect crystal", "shift_eV": {"r²SCAN": 0.96, "HSE06": 1.05, "PBEsol": 0.93}, "agreement_between_methods": "The three methods agree on the sign. They span 0.12 eV, or 12% of their mean size.", "parts_in_r²SCAN_eV": {"initial_state": 0.87, "screening": 0.09}, "alignment_and_images_included_in_r²SCAN_eV": 0.44, "reference_sites_in_r²SCAN": [{"neighbours": "2 O at 1.84 Å", "Bader_charge_e": 0.55}]}, {"line": "O 1s", "atom": "O3", "which": "an O that is bonded to H, and is on or near a site of its own, 1.0 Å from the nearest part of the defect", "neighbours_in_r²SCAN": "1 H at 0.99 Å and 3 Cu at 1.89 to 1.90 Å", "Bader_charge_in_r²SCAN_e": -1.23, "against": "the line of O in the perfect crystal", "shift_eV": {"r²SCAN": 1.96, "HSE06": 2.08, "PBEsol": 1.75}, "agreement_between_methods": "The three methods agree on the sign. They span 0.33 eV, or 17% of their mean size.", "parts_in_r²SCAN_eV": {"initial_state": 1.33, "screening": 0.63}, "alignment_and_images_included_in_r²SCAN_eV": 0.44, "reference_sites_in_r²SCAN": [{"neighbours": "4 Cu at 1.84 Å", "Bader_charge_e": -1.1}]}], "structure_in_r²SCAN": {"shape": "One Cu lies between the sites, with 2 O at 1.88 to 1.93 Å, 1 H at 2.34 Å and 5 Cu at 2.40 to 2.50 Å. One H lies between the sites, with 1 O at 0.99 Å. A 2-fold site of Cu is empty, 1.95 Å from the Cu and 0.47 Å from the H. Those two atoms are 2.34 Å apart.", "largest_force_eV_per_Å": 0.02, "triplet_above_the_closed_shell_at_this_structure_and_k_point_eV": 0.91, "nearest_and_most_shifted_atoms": {"columns": "atom, x, y and z (Å from the defect's middle), Bader charge (e), and initial-state shift (eV; Cu 2p and O 1s) from its own site in the perfect crystal, or for one of the defect's own atoms from its reference", "rows": ["Cu1 1.427 0.026 -0.039 +0.45 +0.87", "H2 -0.913 0.072 -0.064 +0.67 –", "O3 -1.390 0.686 -0.679 -1.23 +1.33", "O4 0.196 -0.975 0.975 -1.10 +0.60", "O5 2.714 1.046 -1.052 -1.10 +1.13", "Cu6 1.786 2.396 -0.017 +0.52 +0.59", "Cu7 1.789 0.016 -2.409 +0.52 +0.61", "Cu8 1.286 -2.369 0.209 +0.53 +0.50", "Cu9 1.266 -0.182 2.364 +0.53 +0.50", "Cu10 -2.524 -0.229 -1.883 +0.55 +0.42", "Cu11 -2.530 1.900 0.217 +0.55 +0.44", "Cu12 3.924 0.006 -0.023 +0.55 +0.55", "Cu13 -0.363 1.803 -1.818 +0.57 +0.54", "Cu14 -0.607 -2.143 2.173 +0.56 +0.50", "Cu15 -2.669 -2.269 0.093 +0.56 +0.39", "Cu16 -2.668 -0.060 2.304 +0.56 +0.41", "Cu17 1.595 2.010 -4.145 +0.55 +0.55", "Cu18 3.721 4.176 0.080 +0.55 +0.55"]}, "primitive_cell_Å": ["4.2470 0.0000 0.0000", "0.0000 4.2470 0.0000", "0.0000 0.0000 4.2470"], "supercell_matrix": [[-2, 1, 2], [2, -2, 1], [2, 1, 2]], "nearest_image_Å": 12.7}, "run_times": ["r²SCAN relaxation in VASP, with no result: 3,817 s on 16 vCPUs (Intel Xeon).", "r²SCAN relaxation in VASP, with core levels and a triplet's single point (121 atoms): 3,988 s on 32 vCPUs (AMD EPYC).", "r²SCAN relaxation of the perfect cell in VASP, with core levels (120 atoms): 454 s on 16 vCPUs (AMD EPYC).", "r²SCAN single point in VASP, and its Bader charges in critic2, 2 runs (120 to 121 atoms): 392 to 458 s each on 16 vCPUs (AMD EPYC, Intel Xeon).", "r²SCAN single points without a core hole and with each, in VASP, from a semilocal warm-up, 3 runs (120 to 121 atoms): 709 to 799 s each on 16 vCPUs (AMD EPYC, Intel Xeon).", "HSE06 single point without a core hole, in VASP, from a semilocal warm-up, 2 runs (120 to 121 atoms): 1,949 to 2,066 s each on 16 vCPUs (AMD EPYC).", "HSE06 single point with a core hole, in VASP, from a semilocal warm-up, 4 runs (120 to 121 atoms): 1,095 to 2,431 s each on 16 vCPUs (AMD EPYC, Intel Xeon).", "PBEsol single points without a core hole and with each, in VASP, from a semilocal warm-up, 3 runs (120 to 121 atoms): 308 to 778 s each on 16 vCPUs (AMD EPYC).", "PBEsol single point without a core hole, in VASP, from a semilocal warm-up (120 atoms): 175 s on 16 vCPUs (AMD EPYC)."]}